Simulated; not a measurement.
{"formula": "TmCuS2", "space_group": "Pnma", "property": "phonon spectrum", "method": {"name": "harmonic phonons by finite displacements in r²SCAN", "program": "Our DFT code for the forces and phonopy 4.13 for the interpolation, with our own scripts for the force constants and sums", "known_error": "In our tests of r²SCAN on insulators without moments, the highest optical frequency at Γ, without any longitudinal shift, was typically 1.3% from the measured one (91 crystals) and the entropy at 298 K 1.2% (62), with nine in ten within about 6 and 4%, but one soft polar mode was 30% too low."}, "notes": ["The force constants are from frozen waves at 8 distinct wavevectors, on a superlattice that is at least 7 Å across.", "The LO–TO splitting is from Born charges and ε∞ found by perturbation theory in our DFT code with r²SCAN.", "The optical frequencies at Γ are without the shift of the longitudinal modes.", "On a superlattice under 10 Å across the displacements may be off by 5% or more, since it has few of the long waves on which they rest.", "The sums over the modes are given whether or not the crystal survives to each temperature, and leave out anharmonicity and thermal expansion.", "The sums also lack the part of the 4f electrons that are held in the core.", "An instability between the calculated wavevectors could be missed, as could a weak one to a uniform strain.", "The Debye temperature is that of a Debye spectrum with the same mean frequency, and can lie far from the usual one, which rests on the sound waves.", "The dispersion's lines are in the reciprocal axes of the conventional cell, and run from Γ up to the wave that doubles the primitive cell. A point with * is interpolated, which is least sure for the lowest branches, and can make a real mode imaginary. At ζ = 0 the longitudinal modes have their shift for that direction. On a superlattice under 10 Å across, a low mode with * can be off by half or more, as one was in our test of HfVGe.", "Wavevectors q are in the reciprocal axes of the conventional cell.", "Our tests of these vibrations against measurement had no crystal with a partly filled 4f shell in the core.", "The remaining notes are on the crystal's structure and ground state.", "Tm is calculated as trivalent, with its 4f electrons held in the core, so their moment and levels are left out. Its PAW file is pslibrary's, regenerated with an added f projector that was set by agreement with VASP.", "Tm's empty 4f level may really lie below the conduction band, and narrow the gap.", "r²SCAN puts Cu's and Ag's filled d levels too high, so such a compound's gap is typically 0.6 to 1.1 eV too narrow, and can close."], "values": {"has_imaginary_modes": false, "highest_frequency_cm-1": 374, "optical_frequencies_at_gamma_cm-1": [37, 54, 63, 66, 68, 68, 69, 76, 78, 79, 86, 86, 88, 90, 92, 100, 106, 124, 130, 138, 147, 195, 201, 209, 217, 221, 233, 233, 240, 240, 243, 243, 243, 244, 246, 248, 249, 257, 274, 322, 322, 329, 332, 352, 372], "highest_longitudinal_frequency_at_gamma_cm-1": 374, "frequencies_at_zone_boundary_cm-1": {"q = (1/2, 0, 0)": [25, 25, 33, 33, 53, 53, 65, 65, 69, 69, 75, 75, 82, 82, 86, 86, 91, 91, 105, 105, 131, 131, 142, 142, 197, 197, 220, 220, 232, 232, 237, 237, 241, 241, 243, 243, 247, 247, 251, 251, 276, 276, 322, 322, 331, 331, 373, 373], "q = (1/2, 0, 1/2)": [42, 42, 54, 54, 57, 57, 62, 62, 67, 67, 75, 75, 84, 84, 88, 88, 105, 105, 110, 110, 122, 122, 133, 133, 210, 210, 216, 216, 218, 218, 229, 229, 238, 238, 245, 245, 254, 254, 256, 256, 273, 273, 315, 315, 346, 346, 347, 347], "q = (0, 0, 1/2)": [42, 42, 51, 51, 62, 62, 63, 63, 67, 67, 74, 74, 84, 84, 88, 88, 104, 104, 110, 110, 120, 120, 134, 134, 210, 210, 216, 216, 218, 218, 229, 229, 238, 238, 243, 243, 254, 254, 259, 259, 272, 272, 315, 315, 345, 345, 348, 348], "q = (0, 1/2, 1/2)": [64, 64, 67, 67, 72, 72, 73, 73, 84, 84, 85, 85, 88, 88, 89, 89, 96, 96, 108, 108, 138, 138, 150, 150, 219, 219, 221, 221, 236, 236, 237, 237, 249, 249, 255, 255, 276, 276, 284, 284, 297, 297, 306, 306, 329, 329, 334, 334], "q = (1/2, 1/2, 1/2)": [66, 66, 66, 66, 72, 72, 72, 72, 84, 84, 84, 84, 88, 88, 88, 88, 101, 101, 101, 101, 145, 145, 145, 145, 221, 221, 221, 221, 236, 236, 236, 236, 252, 252, 252, 252, 281, 281, 281, 281, 301, 301, 301, 301, 332, 332, 332, 332], "q = (0, 1/2, 0)": [67, 67, 69, 69, 71, 71, 76, 76, 78, 78, 82, 82, 87, 87, 88, 88, 104, 104, 113, 113, 137, 137, 148, 148, 219, 219, 228, 228, 238, 238, 239, 239, 260, 260, 265, 265, 274, 274, 282, 282, 298, 298, 303, 303, 329, 329, 334, 334], "q = (1/2, 1/2, 0)": [69, 69, 69, 69, 72, 72, 72, 72, 80, 80, 80, 80, 87, 87, 87, 87, 108, 108, 108, 108, 143, 143, 143, 143, 223, 223, 223, 223, 239, 239, 239, 239, 262, 262, 262, 262, 279, 279, 279, 279, 300, 300, 300, 300, 332, 332, 332, 332]}, "dispersion_cm-1": {"(ζ, 0, 0)": {"ζ = 0": [0, 0, 0, 37, 54, 63, 66, 68, 68, 69, 76, 78, 79, 86, 86, 88, 92, 96, 100, 106, 124, 130, 138, 149, 195, 201, 217, 221, 233, 233, 238, 240, 240, 243, 243, 243, 244, 248, 249, 253, 274, 277, 322, 322, 329, 332, 372, 374], "ζ = 1/4*": [14, 17, 27, 34, 47, 64, 67, 69, 69, 70, 71, 77, 80, 85, 86, 86, 91, 93, 99, 110, 124, 135, 137, 147, 195, 200, 218, 222, 232, 234, 235, 239, 241, 241, 242, 243, 246, 248, 249, 253, 275, 277, 322, 322, 330, 332, 372, 373], "ζ = 1/2": [25, 25, 33, 33, 53, 53, 65, 65, 69, 69, 75, 75, 82, 82, 86, 86, 91, 91, 105, 105, 131, 131, 142, 142, 197, 197, 220, 220, 232, 232, 237, 237, 241, 241, 243, 243, 247, 247, 251, 251, 276, 276, 322, 322, 331, 331, 373, 373]}, "(0, ζ, 0)": {"ζ = 0": [0, 0, 0, 37, 54, 63, 66, 68, 68, 69, 76, 78, 79, 86, 86, 88, 90, 92, 100, 106, 124, 130, 138, 147, 201, 209, 217, 221, 233, 233, 239, 240, 240, 243, 243, 243, 246, 248, 249, 257, 274, 291, 322, 322, 329, 332, 352, 372], "ζ = 1/4*": [43, 47, 60, 68, 68, 70, 73, 74, 75, 78, 78, 79, 87, 90, 90, 91, 98, 110, 113, 117, 126, 126, 127, 137, 215, 216, 224, 225, 235, 236, 238, 245, 249, 252, 253, 255, 260, 260, 262, 272, 286, 291, 313, 314, 328, 331, 340, 349], "ζ = 1/2": [67, 67, 69, 69, 71, 71, 76, 76, 78, 78, 82, 82, 87, 87, 88, 88, 104, 104, 113, 113, 137, 137, 148, 148, 219, 219, 228, 228, 238, 238, 239, 239, 260, 260, 265, 265, 274, 274, 282, 282, 298, 298, 303, 303, 329, 329, 334, 334]}, "(0, 0, ζ)": {"ζ = 0": [0, 0, 0, 37, 54, 63, 66, 68, 68, 69, 77, 78, 79, 86, 86, 88, 90, 92, 102, 106, 126, 130, 138, 147, 195, 201, 209, 217, 233, 233, 239, 240, 240, 243, 243, 244, 246, 248, 249, 256, 257, 293, 322, 322, 329, 348, 352, 372], "ζ = 1/4*": [26, 36, 41, 45, 61, 63, 63, 65, 66, 69, 71, 73, 82, 83, 87, 87, 94, 99, 104, 115, 117, 125, 140, 141, 201, 206, 210, 213, 228, 231, 232, 235, 236, 241, 241, 247, 251, 253, 257, 257, 258, 283, 318, 320, 339, 346, 350, 361], "ζ = 1/2": [42, 42, 51, 51, 62, 62, 63, 63, 67, 67, 74, 74, 84, 84, 88, 88, 104, 104, 110, 110, 120, 120, 134, 134, 210, 210, 216, 216, 218, 218, 229, 229, 238, 238, 243, 243, 254, 254, 259, 259, 272, 272, 315, 315, 345, 345, 348, 348]}}, "density_of_states": {"bin_width_cm-1": 20, "percent_of_modes": [0, 1, 4, 17, 14, 7, 6, 2, 0, 0, 5, 11, 11, 6, 4, 4, 6, 2, 0]}, "mean_frequency_cm-1": 178, "mean_frequency_by_element_cm-1": {"Tm": 104, "Cu": 103, "S": 252}, "debye_temperature_of_the_mean_frequency_K": 341, "widest_gap_cm-1": 45, "branch_groups": [{"branches": 24, "range_cm-1": [0, 150], "kinetic_energy_percent": {"Tm": 46, "Cu": 45}}, {"branches": 24, "range_cm-1": [195, 374], "kinetic_energy_percent": {"S": 91}}], "zero_point_energy_meV_per_atom": 33.1, "vibrational_free_energy_meV_per_atom": {"50 K": 32, "100 K": 28, "200 K": 8, "298 K": -22, "600 K": -158, "1000 K": -397}, "vibrational_entropy_J_per_K_mol_atoms": {"50 K": 4.5, "100 K": 12.4, "200 K": 25.2, "298 K": 34.1, "600 K": 50.8, "1000 K": 63.4}, "isochoric_heat_capacity_J_per_K_mol_atoms": {"50 K": 8.0, "100 K": 15.1, "200 K": 21.3, "298 K": 23.1, "600 K": 24.5, "1000 K": 24.8}, "isochoric_specific_heat_at_298_K_J_per_g_K": 0.312, "mean_on_site_force_constant_N_per_m": {"Tm": 137, "Cu": 50, "S": 129}, "rms_displacement_along_one_axis_at_298_K_Å": {"Tm": 0.087, "Cu": 0.129, "S": 0.09}, "rms_displacement_along_one_axis_at_0_K_Å": {"Tm": 0.035, "Cu": 0.055, "S": 0.05}, "rms_displacement_by_axis_at_298_K_Å": {"Tm": {"a": 0.087, "b": 0.082, "c": 0.092}, "Cu": {"a": 0.132, "b": 0.137, "c": 0.116}, "S": {"a": 0.091, "b": 0.087, "c": 0.09}}}, "structure": {"cell": {"a": 13.209, "b": 3.896, "c": 6.201}, "sites": [["Tm", "4c", 0.1341, 0.25, -0.0004], ["Cu", "4c", 0.455, 0.25, 0.1201], ["S", "4c", 0.2948, 0.25, 0.2607], ["S", "4c", 0.4601, 0.25, 0.7425]], "relaxed_in": "r²SCAN", "starting_structure": "a measured one from the Crystallography Open Database"}, "ground_state": {"method": "r²SCAN", "program": "our DFT code", "energy_above_hull_meV_per_atom": 0, "magnetic_order_without_4f_moments": "none"}, "notes_on_the_results": {"notes": ["The zone's boundary is listed only where a wave doubles the cell. The softest mode there has 56% of its kinetic energy on Tm, 25% on Cu and 19% on S, and moves the atoms mostly along b."]}, "run_times": {"this_property": ["Our DFT code, r²SCAN single point (16 atoms, 96 k-points): 23 s on 4 vCPUs (AMD EPYC).", "Our DFT code, r²SCAN single point, 64 runs: from 17 s (16 atoms, 96 k-points) to 50 s (32 atoms, 48 k-points) on 16 vCPUs (AMD EPYC), summing to 38 min.", "Our DFT code, r²SCAN DFPT permittivity and Born charges with their ground state (16 atoms, 48 k-points, 384-point k-mesh for the field's response in a reduced basis): 3.5 min on 16 vCPUs (AMD EPYC).", "phonopy, phonon spectrum and thermal properties from given force constants (16 atoms): 3 s on 4 vCPUs (AMD EPYC).", "phonopy, phonon density of states from given force constants (16 atoms): 2 s on 4 vCPUs (AMD EPYC).", "phonopy, phonon dispersion from given force constants (16 atoms): 2 s on 4 vCPUs (AMD EPYC).", "Together these used 11 vCPU-hours."]}}